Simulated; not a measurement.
{"formula": "RbCeTe2", "space_group": "R-3m", "property": "altermagnetism and spin splitting", "method": {"name": "r²SCAN+rVV10", "program": "dft", "known_error": "Its classing of a given order agreed with a second analysis for all 137 antiferromagnets in our tests, so it is as sure as the calculated order and structure."}, "notes": ["These values belong to the calculated collinear order, which may well not be the real one, and another order would have others.", "The values leave out spin–orbit coupling.", "The remaining notes are on the crystal's structure and ground state.", "r²SCAN leaves the 4f electron of trivalent Ce at the Fermi level, which can make an insulator a metal. A partly filled 4f shell has several states in r²SCAN, and a calculation can end in one that is up to 0.1 eV per atom above the lowest.", "r²SCAN+rVV10 can choose the wrong magnetic order, or give one to a crystal that really has none."], "caution": "The crystal's structure or ground state is in some doubt; see the notes after the results.", "structure": {"cell": {"a": 4.672, "c": 25.226}, "sites": [["Rb", "3a", 0, 0, 0], ["Ce", "3b", 0, 0, 0.5], ["Te", "6c", 0, 0, 0.236]], "relaxed_in": "r²SCAN+rVV10", "starting_structure": "a measured one from the Crystallography Open Database"}, "values": {"is_altermagnet": false, "largest_spin_moment_within_a_sphere_μB": 1.04}, "ground_state": {"method": "r²SCAN+rVV10", "program": "dft", "energy_above_hull_meV_per_atom": 0, "magnetic_order": "antiferromagnetic"}, "notes_on_the_results": {"notes": ["In the calculated order, spins are opposed in 2/3 of the Ce–Ce pairs at 4.67 Å. The real crystal's pattern can be another.", "It isn't an altermagnet, since a translation takes one spin's atoms to the other's, which makes the two spins' bands the same at every k-point. None of the orders that were searched is one.", "The remaining notes are on the crystal's structure and ground state.", "Beside the open 4f shell of trivalent Ce, the gap in r²SCAN+rVV10 usually opens at the 4f levels, and one of this size was typically a third of HSE06's in our tests."]}}